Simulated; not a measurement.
{"formula": "Zr3Pt4Sb4", "space_group": "I-42m", "property": "spin–orbit splittings at the band edges", "method": {"name": "r²SCAN with spin–orbit coupling", "program": "dft", "known_error": "In our tests on 11 semiconductors with no atom heavier than tellurium, r²SCAN's split-off energies were typically 5% under the measured ones (in Carrier and Wei, arXiv:cond-mat/0403409), while its gaps are usually too narrow, and its spin splittings have had only one test against measurement (Sakano et al., arXiv:1205.3005)."}, "notes": ["The bands, and so the gap, were made self-consistent with spin–orbit coupling, with no atom moved.", "Coordinates of k are in the reciprocal axes of the conventional cell.", "The remaining notes are on the crystal's structure and ground state.", "The gap in r²SCAN is typically 20 to 30% too narrow, by our tests.", "With spin–orbit coupling a gap in r²SCAN is usually too narrow, so it needn't be nearer the real one than the gap without."], "structure": {"cell": {"a": 6.381, "c": 12.537}, "sites": [["Zr", "2a", 0, 0, 0], ["Zr", "4d", 0, 0.5, 0.25], ["Pt", "8i", 0.2355, 0.2355, 0.1307], ["Sb", "4c", 0, 0.5, 0], ["Sb", "4e", 0, 0, 0.2659]], "relaxed_in": "r²SCAN", "starting_structure": "a calculated one from the Open Quantum Materials Database"}, "values": {"r²SCAN_gap_without_the_coupling_eV": 1.21, "r²SCAN_gap_with_the_coupling_eV": 1.08, "valence_top_at": "Γ", "conduction_bottom_at": "near k = (0.03, 0, 1)", "valence_spin_splitting_meV": 0, "valence_spin_splitting_coefficient_α_eV_Å": 0.1, "conduction_spin_splitting_meV": 23, "conduction_spin_splitting_coefficient_α_eV_Å": 0.41}, "ground_state": {"method": "r²SCAN", "program": "dft", "energy_above_hull_meV_per_atom": 0, "magnetic_order": "none"}, "notes_on_the_results": {"notes": ["Without the coupling, the conduction edge at the zone-boundary point k = (0, 0, 1) has three levels within 104 meV. With it, the second pair of levels there lies 93 meV higher than the first, and the third 183 meV higher. The closest fit to one threefold level has a split-off energy of 114 meV, with the reverse of the coupling's sign in p orbitals. That doesn't count as a value, since without the coupling another level lies only 143 meV beyond them, and may be among those pairs.", "Without the coupling, the valence edge isn't a threefold level that lies clear of the other bands, so it gets no split-off energy.", "Spins at the valence edge: the band's two branches lie within 1 meV of each other. Near Γ they part by 2αk, with a linear coefficient α of 0.10 eV Å across [0 0 1] and next to nothing along it. The spins turn the opposite way to k as k goes round the point, in Dresselhaus's pattern. Their component along any one axis makes up at most 50% of their squared length, with each direction of k weighted by its splitting squared. Rashba's pattern makes up 0% of the spins' squared length, with the same weights.", "Spins at the conduction edge: the band's two branches lie 23 meV apart. The edge lies 0.027 Å⁻¹ from the zone-boundary point k = (0, 0, 1), where time reversal makes them meet, and 4.2 meV lower than the band there. Near that point they part by 2αk, with a linear coefficient α of 0.41 eV Å across [0 0 1] and next to nothing along it. The spins turn the opposite way to k as k goes round the point, in Dresselhaus's pattern. Their component along any one axis makes up at most 50% of their squared length, with each direction of k weighted by its splitting squared. Rashba's pattern makes up 0% of the spins' squared length, with the same weights."]}, "run_times": {"this_property": ["r²SCAN+SOC single point with band energies (11 atoms, 36 k-points, with a search for the band edges over many further k-points): 39 s on 16 vCPUs (AMD EPYC)."]}}